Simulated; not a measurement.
{"formula": "SrAl2(PO4)2F2", "space_group": "P2_12_12_1", "property": "piezoelectric response", "method": {"name": "r²SCAN, from the Berry phases and stresses of strained cells, the Born charges and the vibrations at Γ, at 0 K", "program": "dft", "known_error": "In our tests of r²SCAN on three crystals like wurtzite, d₃₃ was 2 to 20% from the measured one, and a soft crystal's coefficients, or those whose electrons' and atoms' parts largely cancel, can be much further off."}, "notes": ["The coefficients are the independent ones of one domain, in Voigt's notation, with x along a and y in the plane of a and b. e is for a held strain, and d for a free crystal. Both change sign in the inverted crystal.", "The remaining notes are on the crystal's structure and ground state.", "The gap in r²SCAN is typically 20 to 30% too narrow, by our tests."], "structure": {"cell": {"a": 4.668, "b": 12.029, "c": 12.206}, "sites": [["Sr", "4a", 0.2473, 0.0042, 0.2633], ["Al", "4a", 0.0054, 0.1439, 0.5021], ["Al", "4a", 0.2475, 0.2499, 0.1067], ["P", "4a", 0.0278, 0.5345, 0.4993], ["P", "4a", 0.2459, 0.2599, 0.7165], ["O", "4a", 0.0118, 0.8058, 0.7188], ["O", "4a", 0.0324, 0.7936, 0.2933], ["O", "4a", 0.092, 0.1055, 0.0948], ["O", "4a", 0.0983, 0.6045, 0.6026], ["O", "4a", 0.1305, 0.6424, 0.1494], ["O", "4a", 0.1506, 0.1618, 0.644], ["O", "4a", 0.2003, 0.9518, 0.9593], ["O", "4a", 0.214, 0.5262, 0.9528], ["F", "4a", 0.0165, 0.2919, 0.9937], ["F", "4a", 0.2145, 0.2632, 0.4614]], "relaxed_in": "r²SCAN", "starting_structure": "a measured one from the Crystallography Open Database"}, "values": {"largest_longitudinal_e_C_per_m2": 0.33, "largest_longitudinal_d_pC_per_N": 3.8, "largest_shear_d_pC_per_N": 19.4, "size_of_hydrostatic_d_pC_per_N": 0.0, "largest_longitudinal_g_mV_m_per_N": 51.9, "largest_thickness_coupling_k2_percent": 0.6, "largest_shear_thickness_coupling_k2_percent": 4.1, "largest_clamped_film_e31f_C_per_m2": 0.82, "largest_harvesting_figure_GPa": 8.1, "e_C_per_m2": {"e14": -0.81, "e25": -0.05, "e36": 0.02}, "d_pC_per_N": {"d14": -19.4, "d25": -0.7, "d36": 0.2}, "elastic_constants_GPa": {"C11": 207, "C12": 74.1, "C13": 63.3, "C22": 215, "C23": 68.2, "C33": 210, "C44": 41.9, "C55": 81.1, "C66": 90.6}}, "ground_state": {"method": "r²SCAN", "program": "dft", "energy_above_hull_meV_per_atom": 0, "magnetic_order": "none"}, "notes_on_the_results": {"notes": ["The longitudinal e is largest in size along (x, y, z) = (0.58, 0.58, 0.58), at −0.33 C/m². Of that, +0.02 comes from the electrons with the atoms held, and −0.35 from the atoms' shifts, which follow the vibration at 59 cm⁻¹ (76% Sr and 11% O, by kinetic energy).", "A plate's most nearly longitudinal thickness vibration has a coupling k² of up to 0.6%, with the plate's normal along (x, y, z) = (0.54, 0.57, 0.62). Along it, the static permittivity with the cell held is 7.8, and the stiffness against stretching is 208 GPa. A shear thickness vibration's k² is up to 4.1%, with the normal along (x, y, z) = (0.62, 0.79, 0.00). Its motion is along (x, y, z) = (0.00, 0.00, 1.00), with an e of 0.42 C/m² in size and a stiffness at zero field of 56.7 GPa. The static permittivity along that normal is 8.2.", "In a film that its substrate holds in the plane, the transverse coefficient e₃₁,f, which is the charge on its faces for a stretch in the plane, is up to 0.82 C/m² in size, with the film's normal along (x, y, z) = (0.90, 0.30, 0.32). With that normal, e₃₁,f is +0.82 C/m² for a stretch along (x, y, z) = (−0.02, −0.70, 0.71), against −0.62 for one across that. Of the +0.82, −0.01 comes from the electrons with the atoms held, and +0.83 from the atoms' shifts, to which the vibration at 59 cm⁻¹ (76% Sr and 11% O, by kinetic energy) gives +0.90. The harvesting figure e₃₁,f²/ε is up to 8.1 GPa, with the normal along (x, y, z) = (0.81, 0.40, 0.43), where e₃₁,f is 0.81 C/m² in size and the film's relative permittivity is 9.1.", "In size, the largest longitudinal d is 3.8 pC/N, along (x, y, z) = (0.58, 0.58, 0.58). The largest voltage coefficient g of a plate with electrodes on its faces, which is d over the free crystal's permittivity, both along its normal, is 51.9 mV m/N, along (x, y, z) = (0.51, 0.60, 0.62). The largest shear coefficient of any cut is 19.4 pC/N in size, with the field along a, and the shear in the plane normal to the field. The crystal isn't polar, so an equal pressure on all sides gives no polarisation."]}, "run_times": {"this_property": ["r²SCAN DFPT Γ-point phonons, permittivity and Born charges with their ground state (60 atoms, 12 k-points, further k-points of its own for the field's response): 3.9 min on 16 vCPUs (AMD EPYC).", "r²SCAN single point with Berry-phase polarisation, 7 runs (60 atoms, 24 k-points): 20 to 38 s each on 16 vCPUs, summing to 3.1 min.", "Together these used 1.9 vCPU-hours."]}}